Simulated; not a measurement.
{"formula": "Li6Zn3(BO3)4", "space_group": "P-1", "property": "Bader charges", "method": {"name": "r²SCAN, with Bader's analysis of the density", "program": "our DFT code", "known_error": "In our tests on over 100 crystals, our DFT code's and VASP's mean charges of an element differed by 0.01 e in the median, and by about 0.3 e at most, in perchlorates, where our DFT code's match a calculation with all the electrons."}, "notes": ["A Bader charge is not an oxidation state: in a salt it's usually smaller, and in an alloy it also counts how the atoms share the space.", "Our own script averages the atoms' charges, and gives any maximum of the density on a bond between two like atoms of a non-metal or metalloid to those atoms.", "The remaining notes are on the crystal's structure and ground state.", "The gap in r²SCAN is typically 20 to 30% too narrow, by our tests."], "values": {"mean_charges_e": {"Li": 0.9, "Zn": 1.32, "B": 2.41, "O": -1.58}, "mean_basin_volumes_Å3": {"Li": 3.0, "Zn": 10.8, "B": 1.6, "O": 16.0}}, "structure": {"cell": {"a": 4.943, "b": 9.447, "c": 11.918, "alpha": 105.54, "beta": 101.79, "gamma": 104.2}, "sites": [["Li", "2i", 0.1135, 0.1501, 0.413], ["Li", "2i", 0.2087, 0.6268, 0.1775], ["Li", "2i", 0.2317, 0.9193, 0.2211], ["Li", "2i", 0.2612, 0.0968, 0.0648], ["Li", "2i", 0.2872, 0.3852, 0.5443], ["Li", "2i", 0.3742, 0.5342, 0.8166], ["Zn", "2i", 0.1579, 0.7326, 0.946], ["Zn", "2i", 0.2538, 0.1793, 0.6894], ["Zn", "2i", 0.3563, 0.7229, 0.6529], ["B", "2i", 0.1867, 0.4095, 0.3016], ["B", "2i", 0.2242, 0.9471, 0.8154], ["B", "2i", 0.2834, 0.7907, 0.4291], ["B", "2i", 0.2888, 0.3067, 0.9351], ["O", "2i", 0.0056, 0.7175, 0.0794], ["O", "2i", 0.0105, 0.7928, 0.4406], ["O", "2i", 0.0218, 0.444, 0.2108], ["O", "2i", 0.0666, 0.3461, 0.3785], ["O", "2i", 0.0726, 0.0065, 0.7384], ["O", "2i", 0.121, 0.9185, 0.9087], ["O", "2i", 0.3629, 0.8161, 0.3305], ["O", "2i", 0.4089, 0.3507, 0.8501], ["O", "2i", 0.4493, 0.2825, 0.0329], ["O", "2i", 0.4725, 0.7591, 0.514], ["O", "2i", 0.4746, 0.9162, 0.7972], ["O", "2i", 0.4839, 0.4391, 0.317]], "relaxed_in": "r²SCAN", "starting_structure": "a measured one from the Crystallography Open Database"}, "ground_state": {"method": "r²SCAN", "program": "our DFT code", "energy_above_hull_meV_per_atom": 0, "magnetic_order": "none"}, "run_times": {"this_property": ["Our DFT code, r²SCAN single point with Bader charges (50 atoms, 96 k-points): 63 s on 16 vCPUs (AMD EPYC)."]}}